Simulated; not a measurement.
{"material": "amorphous SiO₂/largely crystalline HfO₂ with an oxide layer of Mo", "family": "dipole layers between amorphous silica and largely crystalline hafnia", "design": {"dopant": "Mo", "codopant": null, "share": 50}, "added_cations_1e14_per_cm2": {"Mo": 7.26}, "method": "Learned potentials made this structure. NEP89 quenched the two films, and PET-MAD relaxed them, and then, with every mass set to 25 u, melted the middle of the stack at 5000 K, held it at 3200 K for 4.5 ps, cooled it to 1400 K in 9 ps and then to 100 K, and relaxed it. r²SCAN at 500 eV (PAW, Γ point, dipole correction) then relaxed it for up to 12 steps, towards 0.12 eV/Å. Atoms tagged 0 stayed where the potentials put them, and those tagged 2 moved as one body. The undoped stacks' and crystalline oxides' values were calculated beforehand in the DFT code, with the same PAW files. A threshold shift is the vacuum step of a blank, which is the same stack with a layer of HfO₂, less this stack's.", "check_against_measurements": "This method missed its check: for six elements, differences between mean shifts were 0.32 V off, where 0.25 was allowed and predicting no change gives 0.44. That supports a large change's direction, and not its size. The other quantities are unchecked. No measured shift was compared for Mo.", "limits": "There is no silicon channel, gate metal or fixed charge, and the layer was put at the interface by hand. The potentials have no explicit long-range electrostatics. PET-MAD's energies favour large dipoles more than r²SCAN's do, so it probably exaggerates differences between layers. The slab's free faces can set its gap. The melt's height is fixed by an assumed volume for each oxide, which the added thickness mostly repeats.", "note": "This is one small glass. Its step scatters from glass to glass by 0.6 to 1.2 V, depending on the layer, so only the mean of many is a prediction. A state's shares are as the DFT code divides it among the atoms, and another division would give other shares.", "zero_of_the_shifts": "The blank only adds HfO₂ to HfO₂, which should shift nothing, yet its vacuum step lies 0.26 ± 0.05 V from that of the stack with no layer, for an unknown cause. So the zero of these shifts is unsure by about that much, and those from the blank were mostly more negative than the measured ones. This layer's mean shift is negative from the blank and positive from the stack with no layer, so the calculation doesn't show which way it moves a threshold.", "threshold_shift_of_all_cells_V": {"mean": -0.252, "standard_error": 0.083, "cells": 124, "mean_from_the_stack_with_no_layer": 0.008}, "r2SCAN": {"vacuum_step_hafnia_less_silica_eV": -0.719, "slab_gap_eV": 2.45, "highest_filled_state_shares": {"Si": 0.0, "O": 0.96, "Hf": 0.04, "Mo": 0.0}, "lowest_empty_state_shares": {"Si": 0.0, "O": 0.35, "Hf": 0.05, "Mo": 0.6}, "threshold_shift_V": -0.521, "largest_force_left_eV_per_angstrom": 0.077, "dopants": {"Mo": {"effective_coordination_number": 3.9, "oxygen_bond_angstrom": 1.79, "share_of_its_oxygens_on_Si": 0.3, "share_of_its_oxygens_on_Hf": 0.3}}, "Si_O_Si_bridges": 42, "oxygens_on_one_Si": 12, "O_O_bonds": 0}, "structure_from_the_learned_potentials": {"cell_angstrom": [10.5, 10.5, 31.0], "elements": "Si Si O O O O Si Si O Si Si Si O O Si O O O O O Si Si Si O Si Si O O Si Si O Si O O O O O Si Si O O O O O O O O O O O Si O Si O O O Si O O O Si O O O O O O O O Si Si O O O O O Hf Hf Hf O O O Hf O O O O O Hf O Hf O Hf O O O O Hf O O Hf O Hf Hf Hf O O Hf Hf O Hf O O O O O Hf O O O O O Hf Hf Hf O Hf O Hf O O O O O O Hf O O O O O Hf O Hf O O Mo O Mo Mo O Mo Mo O O Mo O O O O O O O O Mo O O O O Mo O O O O O O", "tags": "11101110100010000010101010011111000100001110011001001010010111100110010111211111121212222121212112221222111211222212111221212112221111222222112111111111111111111111111111111111", "positions_angstrom": [[8.757, 8.843, 17.061], [8.076, 1.096, 9.297], [1.835, 5.658, 9.627], [2.651, 1.291, 7.317], [7.085, 1.923, 18.147], [8.201, 7.354, 16.774], [4.075, 7.065, 11.29], [8.625, 1.405, 6.207], [8.049, 6.686, 12.535], [2.862, 2.906, 7.247], [1.826, 6.92, 8.6], [10.411, 3.842, 6.158], [3.058, 6.396, 12.375], [6.499, 3.457, 7.48], [7.624, 4.631, 7.525], [4.256, 3.054, 6.326], [7.015, 5.874, 6.701], [8.949, 10.359, 5.785], [5.564, 7.244, 11.872], [7.37, 8.236, 5.659], [9.295, 0.245, 11.939], [3.783, 0.12, 7.354], [3.163, 4.74, 9.9], [3.461, 9.398, 6.323], [6.956, 6.666, 11.318], [7.291, 8.768, 8.865], [8.755, 1.414, 7.85], [8.972, 4.915, 19.279], [9.784, 2.97, 12.283], [7.743, 3.995, 10.373], [8.88, 1.654, 12.605], [3.322, 4.86, 12.828], [2.096, 7.242, 5.454], [6.136, 8.044, 7.975], [7.091, 1.838, 5.721], [3.909, 2.257, 15.462], [9.135, 4.276, 7.07], [0.604, 6.722, 5.941], [6.324, 7.329, 6.511], [3.176, 3.6, 8.706], [0.33, 10.429, 12.382], [0.753, 2.425, 11.838], [7.376, 2.437, 9.961], [7.843, 4.937, 9.088], [9.776, 2.42, 5.575], [7.452, 7.75, 10.165], [1.596, 8.4, 9.278], [1.421, 3.504, 6.74], [3.222, 7.095, 7.777], [9.188, 3.882, 11.105], [3.409, 7.758, 6.299], [8.639, 8.682, 7.906], [5.351, 5.822, 14.972], [4.869, 7.239, 5.79], [3.537, 8.54, 10.965], [10.0, 7.893, 5.676], [8.78, 8.806, 6.258], [2.1, 0.29, 10.573], [7.026, 10.352, 9.113], [6.77, 5.028, 11.188], [1.511, 0.944, 11.922], [4.257, 5.98, 10.046], [2.68, 1.157, 13.021], [5.224, 0.85, 7.13], [3.758, 9.966, 8.815], [2.269, 4.049, 13.77], [3.293, 4.034, 11.383], [0.204, 5.249, 5.321], [0.657, 6.54, 7.558], [2.704, 9.429, 9.909], [5.748, 2.313, 6.608], [9.189, 0.499, 10.333], [7.809, 9.727, 18.116], [3.642, 9.452, 21.852], [7.885, 2.472, 25.674], [6.066, 2.372, 21.999], [4.829, 6.441, 18.232], [4.895, 4.328, 21.486], [4.799, 7.73, 21.6], [6.039, 0.572, 20.104], [0.886, 2.418, 22.022], [2.636, 5.977, 25.668], [10.018, 7.685, 21.513], [10.327, 2.475, 25.617], [6.53, 4.134, 20.265], [7.887, 5.971, 25.669], [2.629, 9.476, 25.671], [10.281, 7.728, 23.66], [9.032, 7.724, 25.247], [10.254, 8.75, 17.621], [6.445, 9.472, 24.147], [9.592, 1.517, 17.467], [9.033, 0.721, 25.249], [8.614, 7.716, 19.972], [7.558, 4.219, 23.857], [6.185, 9.408, 21.994], [8.584, 0.662, 20.12], [3.779, 0.723, 25.247], [5.031, 0.722, 23.662], [7.56, 0.72, 23.861], [7.42, 6.028, 20.31], [5.032, 7.721, 23.66], [3.779, 7.725, 25.244], [3.782, 4.224, 25.248], [10.011, 0.752, 21.548], [3.492, 7.758, 20.046], [9.882, 7.672, 14.537], [1.196, 5.977, 24.141], [7.477, 9.433, 20.287], [6.843, 5.876, 18.267], [6.445, 5.971, 24.146], [7.559, 7.724, 23.859], [5.031, 4.223, 23.664], [10.283, 0.723, 23.661], [0.911, 9.543, 21.914], [10.328, 5.976, 25.614], [2.311, 6.021, 20.305], [8.943, 5.867, 21.719], [8.901, 2.712, 21.413], [2.309, 7.728, 23.853], [2.31, 0.727, 23.855], [8.766, 4.41, 16.444], [6.444, 2.469, 24.147], [7.258, 2.237, 20.235], [1.193, 9.477, 24.142], [3.582, 9.675, 15.068], [4.72, 0.698, 21.564], [10.323, 9.477, 25.616], [1.196, 2.476, 24.144], [2.634, 2.476, 25.673], [1.158, 1.944, 15.414], [6.184, 6.024, 22.007], [2.219, 9.214, 18.227], [4.726, 5.6, 16.429], [5.07, 9.472, 25.614], [9.032, 4.221, 25.244], [5.076, 2.472, 25.621], [5.078, 5.976, 25.62], [7.881, 9.473, 25.679], [2.31, 4.226, 23.857], [3.621, 5.956, 21.903], [10.221, 4.242, 21.553], [10.282, 4.222, 23.658], [2.237, 9.384, 20.312], [0.947, 5.993, 21.994], [8.483, 9.49, 12.517], [8.778, 5.69, 17.599], [8.699, 9.988, 15.9], [9.411, 7.873, 12.933], [8.094, 1.001, 16.971], [1.842, 7.768, 15.89], [2.527, 2.32, 14.505], [1.403, 7.796, 17.503], [9.517, 3.846, 13.675], [5.487, 7.435, 14.712], [2.104, 2.275, 20.06], [3.254, 0.666, 20.11], [10.45, 6.24, 17.535], [0.228, 7.53, 11.942], [1.301, 4.137, 20.189], [0.83, 0.9, 19.947], [2.5, 6.42, 18.184], [0.942, 7.659, 20.055], [2.474, 2.632, 18.477], [4.985, 8.989, 15.711], [8.91, 9.426, 21.796], [6.053, 7.648, 19.964], [4.739, 8.296, 17.361], [6.12, 10.275, 15.853], [7.832, 3.68, 14.493], [4.652, 4.982, 13.76], [6.894, 5.188, 14.965], [3.592, 2.73, 21.252], [6.84, 3.23, 13.233], [7.732, 2.165, 15.457], [4.172, 5.114, 19.645]]}, "structure_after_r2SCAN": {"cell_angstrom": [10.5, 10.5, 31.0], "elements": "Si Si O O O O Si Si O Si Si Si O O Si O O O O O Si Si Si O Si Si O O Si Si O Si O O O O O Si Si O O O O O O O O O O O Si O Si O O O Si O O O Si O O O O O O O O Si Si O O O O O Hf Hf Hf O O O Hf O O O O O Hf O Hf O Hf O O O O Hf O O Hf O Hf Hf Hf O O Hf Hf O Hf O O O O O Hf O O O O O Hf Hf Hf O Hf O Hf O O O O O O Hf O O O O O Hf O Hf O O Mo O Mo Mo O Mo Mo O O Mo O O O O O O O O Mo O O O O Mo O O O O O O", "tags": "11101110100010000010101010011111000100001110011001001010010111100110010111211111121212222121212112221222111211222212111221212112221111222222112111111111111111111111111111111111", "positions_angstrom": [[8.936, 8.263, 17.032], [8.092, 1.078, 9.295], [1.857, 5.663, 9.628], [2.651, 1.291, 7.317], [7.288, 1.284, 18.164], [8.399, 6.762, 16.738], [4.131, 7.022, 11.301], [8.625, 1.405, 6.207], [8.124, 6.629, 12.5], [2.862, 2.906, 7.247], [1.826, 6.92, 8.6], [10.411, 3.842, 6.158], [3.128, 6.362, 12.402], [6.499, 3.457, 7.48], [7.624, 4.631, 7.525], [4.256, 3.054, 6.326], [7.015, 5.874, 6.701], [8.949, 10.359, 5.785], [5.616, 7.209, 11.889], [7.37, 8.236, 5.659], [9.319, 0.147, 11.879], [3.783, 0.12, 7.354], [3.173, 4.731, 9.904], [3.461, 9.398, 6.323], [7.0, 6.633, 11.315], [7.291, 8.768, 8.865], [8.755, 1.414, 7.85], [9.16, 4.276, 19.174], [9.786, 2.882, 12.265], [7.772, 3.974, 10.37], [8.884, 1.549, 12.538], [3.36, 4.813, 12.831], [2.096, 7.242, 5.454], [6.136, 8.044, 7.975], [7.091, 1.838, 5.721], [3.906, 2.261, 15.518], [9.135, 4.276, 7.07], [0.604, 6.722, 5.941], [6.324, 7.329, 6.511], [3.176, 3.6, 8.706], [0.342, 10.334, 12.365], [0.767, 2.341, 11.861], [7.4, 2.419, 9.952], [7.843, 4.937, 9.088], [9.776, 2.42, 5.575], [7.459, 7.733, 10.151], [1.61, 8.404, 9.275], [1.421, 3.504, 6.74], [3.222, 7.095, 7.777], [9.226, 3.822, 11.084], [3.409, 7.758, 6.299], [8.639, 8.682, 7.906], [5.449, 5.535, 15.004], [4.869, 7.239, 5.79], [3.59, 8.487, 10.94], [10.0, 7.893, 5.676], [8.78, 8.806, 6.258], [2.174, 0.246, 10.65], [7.026, 10.352, 9.113], [6.8, 4.987, 11.2], [1.536, 0.874, 11.99], [4.294, 5.941, 10.051], [2.625, 1.079, 13.162], [5.224, 0.85, 7.13], [3.758, 9.966, 8.815], [2.279, 4.046, 13.77], [3.286, 4.009, 11.375], [0.204, 5.249, 5.321], [0.657, 6.54, 7.558], [2.737, 9.401, 9.926], [5.748, 2.313, 6.608], [9.231, 0.444, 10.278], [8.015, 9.092, 18.124], [3.864, 8.725, 21.876], [8.107, 1.758, 25.696], [6.302, 1.662, 22.008], [5.012, 5.908, 18.319], [5.133, 3.639, 21.491], [5.026, 7.027, 21.629], [6.277, -0.133, 20.113], [1.136, 1.699, 22.036], [2.857, 5.263, 25.69], [10.235, 6.977, 21.528], [10.548, 1.761, 25.639], [6.772, 3.437, 20.266], [8.109, 5.257, 25.691], [2.85, 8.762, 25.694], [10.502, 7.014, 23.682], [9.253, 7.01, 25.269], [10.472, 8.161, 17.482], [6.666, 8.758, 24.169], [9.686, 0.922, 17.206], [9.254, 0.007, 25.271], [8.846, 7.016, 19.97], [7.78, 3.505, 23.879], [6.409, 8.713, 22.008], [8.83, -0.025, 20.136], [4.0, 0.009, 25.269], [5.252, 0.008, 23.684], [7.782, 0.006, 23.883], [7.64, 5.33, 20.29], [5.253, 7.007, 23.682], [4.0, 7.011, 25.266], [4.003, 3.51, 25.271], [10.251, 0.037, 21.562], [3.735, 7.055, 20.036], [10.194, 7.52, 14.317], [1.417, 5.263, 24.163], [7.718, 8.748, 20.265], [7.025, 5.283, 18.251], [6.667, 5.257, 24.168], [7.781, 7.009, 23.881], [5.252, 3.508, 23.686], [10.504, 0.009, 23.683], [1.136, 8.836, 21.936], [10.549, 5.262, 25.636], [2.525, 5.321, 20.318], [9.179, 5.136, 21.678], [9.152, 2.028, 21.398], [2.53, 7.013, 23.875], [2.532, 0.012, 23.878], [8.879, 3.838, 16.356], [6.666, 1.755, 24.169], [7.493, 1.537, 20.24], [1.414, 8.762, 24.164], [3.668, 9.3, 15.424], [4.977, -0.03, 21.587], [10.545, 8.762, 25.638], [1.417, 1.761, 24.166], [2.855, 1.762, 25.695], [1.177, 2.061, 15.554], [6.42, 5.325, 22.014], [2.412, 8.512, 18.259], [4.821, 5.246, 16.44], [5.291, 8.758, 25.636], [9.254, 3.506, 25.266], [5.297, 1.758, 25.643], [5.299, 5.262, 25.642], [8.102, 8.758, 25.702], [2.531, 3.511, 23.879], [3.838, 5.253, 21.921], [10.469, 3.531, 21.602], [10.503, 3.507, 23.681], [2.465, 8.695, 20.329], [1.174, 5.29, 22.017], [8.52, 9.385, 12.44], [8.95, 5.092, 17.545], [8.737, 9.368, 15.845], [9.537, 7.788, 12.794], [8.137, 0.438, 16.826], [2.117, 7.093, 15.894], [2.515, 2.346, 14.58], [1.584, 7.12, 17.478], [9.491, 3.668, 13.68], [5.611, 7.157, 14.807], [2.338, 1.573, 20.102], [3.499, -0.037, 20.159], [10.637, 5.632, 17.444], [0.236, 7.466, 11.655], [1.539, 3.431, 20.22], [1.079, 0.179, 19.968], [2.67, 5.757, 18.214], [1.161, 6.959, 20.086], [2.702, 1.91, 18.514], [5.128, 8.63, 15.919], [9.136, 8.722, 21.794], [6.275, 6.969, 19.988], [5.005, 7.832, 17.518], [6.23, 9.974, 16.029], [7.83, 3.295, 14.505], [4.721, 4.832, 13.72], [6.956, 4.832, 14.999], [3.822, 2.047, 21.262], [6.825, 2.954, 13.212], [7.732, 1.715, 15.396], [4.424, 4.469, 19.661]]}, "run_times": ["melt and quench of 2 cells with the learned potential PET-MAD, 64 runs (176 atoms): 2,245 to 7,920 s each on 4 vCPUs (AMD EPYC, Intel Xeon).", "r²SCAN relaxation, 128 runs (176 atoms): 134 to 1,519 s each on 16 vCPUs (AMD EPYC, Intel Xeon).", "HSE06 single point, 4 runs (176 atoms): 613 to 1,022 s each on 16 vCPUs (AMD EPYC, Intel Xeon)."]}